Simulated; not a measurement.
{"material": "amorphous Si₈₁B₁₉ oxynitride with 31% N", "family": "silicate glasses and oxynitrides", "design": {"base": "Si", "second": "B", "second_percent": 19, "third": null, "third_percent": 0, "fourth": null, "fourth_percent": 0, "nitrogen": 31}, "nominal_atomic_percent": {"B": 7.17, "N": 19.3, "O": 42.96, "Si": 30.57}, "method": "One cell of this glass, which learned potentials quenched from the melt and DFT then relaxed. One cell's values scatter about the glass's. Springs kept the hot anions from pairing. So fast a quench leaves more disorder than a real glass has, and the composition may really crystallise or unmix. VASP then calculated the cells in r²SCAN+rVV10 at one k-point, without spin. A cell counts as relaxed if no force is over 0.15 eV/Å. A learned potential proposes how the ions follow a strain or a field, and directions in which it slides are pinned. That can leave one cell's modulus a fifth too high. The moduli are Voigt's averages, an upper bound. Neighbours are counted within 1.32 times the cation's usual distance to its three nearest anions, and their means are over the cations. The mean bond length averages each kind of bond's median. The formation energy is from the elements' crystals and molecules, whose runs had their own cutoff and k-meshes, with no correction. The electrons' responses are plain r²SCAN's. The spectrum is of independent electrons on a finer mesh, with the empty bands raised by HSE06's shift. Tauc's line is fitted where α is 30,000 to 200,000 per cm, and no gap is given where it ends well below the cells' lowest transitions. The index is at 633 nm, from ε∞ in a finite field, with that spectrum's dispersion.", "check_against_measurements": {"summary": "Against measurements on dense films and bulk glasses of oxides and oxynitrides, this method's mean error, and its root-mean-square error in a change, were: density 1% low and 5% (45 cases); Young's modulus 18% low and 21% (29 cases); index 1% high and 3% (34 cases); dielectric constant κ 3% low and 37% (76 cases); Tauc gap 13% low and 23% (31 cases, and 1 with no value). Over amorphous materials of all sorts, they were 1% high and 2% for 50 bond lengths, and 1% high and 13% for 53 coordination numbers. No formation energy or thermal conductivity was compared.", "properties": {"density": {"bar": "met", "least_change_taken_as_resolved": "12%"}, "Young's modulus": {"bar": "missed, with an error in a change of 21% (23% among films), against a bar of 11% and 64% for predicting no change", "least_change_taken_as_resolved": "26%"}, "refractive index": {"bar": "missed, with an error in a change of 4.1% among films, against a bar of 3.5% and 19% for predicting no change", "least_change_taken_as_resolved": "7%"}, "dielectric constant κ": {"bar": "missed, with an error in a change of 37% (45% among films), against a bar of 15% and 90% for predicting no change", "least_change_taken_as_resolved": "45%"}, "Tauc gap": {"bar": "missed, with an error in a change of 23%, against a bar of 9% and 39% for predicting no change", "least_change_taken_as_resolved": "26%"}, "mean bond length": {"bar": "missed, with an error in a change of 2.7% among films, against a bar of 2% and 22% for predicting no change", "least_change_taken_as_resolved": "4%"}, "mean coordination number": {"bar": "missed, with an error in a change of 13% (15% among films), against a bar of 10% and 69% for predicting no change", "least_change_taken_as_resolved": "17%"}}}, "caution": "Some of these results are doubtful; see the notes after them.", "atoms_in_the_cell": {"B": 7, "N": 19, "O": 42, "Si": 30}, "density_g_per_cm3": 2.381, "youngs_modulus_gpa": 109.281, "mean_coordination": 3.784, "mean_bond_length_angstrom": 1.63, "formation_energy_ev_per_atom": -2.18, "static_dielectric_constant": 4.77, "refractive_index": 1.619, "tauc_gap_ev": 5.527, "bulk_modulus_gpa": 64.654, "shear_modulus_gpa": 44.85, "electronic_dielectric_constant": 2.577, "hse06_gap_between_levels_at_gamma_ev": 4.362, "failures": [], "structure_from_the_learned_potential": {"cubic_cell_side_angstrom": 10.888, "positions_angstrom": {"B": [[8.063, 0.089, 5.933], [10.107, 10.507, 3.255], [2.492, 7.219, 3.532], [5.637, 5.792, 7.396], [4.874, 7.967, 7.299], [10.186, 8.271, 8.937], [0.035, 6.411, 3.637]], "N": [[2.023, 9.369, 8.107], [10.164, 1.057, 3.51], [3.793, 8.153, 9.927], [5.643, 2.687, 5.927], [8.099, 5.54, 1.135], [10.246, 8.249, 10.228], [9.703, 3.713, 1.273], [0.607, 10.094, 2.983], [7.596, 0.985, 4.845], [0.142, 10.814, 8.224], [0.247, 2.668, 7.323], [9.392, 0.629, 6.26], [4.22, 3.717, 2.043], [1.002, 7.265, 3.824], [4.659, 2.819, 8.957], [5.699, 6.975, 8.189], [2.321, 1.681, 2.883], [5.312, 1.412, 0.66], [9.918, 5.555, 3.355]], "O": [[9.556, 3.15, 5.235], [7.734, 3.382, 10.314], [0.271, 1.376, 1.129], [10.311, 8.318, 7.628], [5.221, 10.832, 5.355], [6.581, 9.026, 4.013], [6.265, 10.108, 10.161], [4.123, 0.299, 9.497], [7.45, 9.845, 6.327], [9.978, 5.287, 5.94], [4.246, 5.444, 9.948], [3.458, 7.4, 7.337], [2.865, 8.525, 3.8], [4.592, 4.869, 7.433], [5.013, 9.35, 7.806], [7.083, 3.235, 7.877], [2.953, 2.362, 0.156], [6.146, 7.096, 10.87], [0.812, 9.392, 5.608], [3.152, 6.135, 3.11], [1.871, 8.099, 0.885], [0.326, 3.076, 9.988], [5.306, 8.073, 5.939], [5.673, 6.073, 2.281], [7.56, 4.445, 4.457], [7.658, 7.906, 1.981], [0.057, 6.247, 0.916], [1.516, 6.95, 9.401], [2.023, 10.291, 10.582], [4.948, 4.791, 4.405], [1.411, 3.805, 1.449], [9.259, 4.29, 8.165], [6.835, 10.4, 1.805], [4.271, 9.748, 1.121], [6.962, 3.185, 1.909], [2.091, 1.442, 8.787], [2.306, 4.099, 8.553], [9.043, 1.705, 8.774], [9.031, 9.69, 3.236], [6.115, 0.818, 7.95], [6.545, 5.454, 6.428], [5.455, 1.712, 3.379]], "Si": [[5.483, 2.497, 1.984], [0.581, 9.472, 7.215], [3.904, 4.349, 8.801], [8.315, 3.139, 8.86], [0.715, 7.399, 10.802], [5.907, 1.334, 4.86], [5.433, 10.482, 8.805], [10.121, 1.191, 7.664], [1.302, 2.852, 8.714], [9.74, 5.403, 1.556], [2.674, 7.891, 8.64], [6.118, 4.296, 5.369], [5.003, 6.928, 9.75], [4.217, 1.762, 10.246], [9.116, 4.711, 4.644], [0.882, 0.95, 2.636], [0.225, 2.941, 0.719], [5.651, 10.597, 0.725], [7.516, 9.301, 2.766], [9.217, 1.524, 4.793], [8.031, 3.839, 0.922], [1.298, 9.028, 4.092], [5.74, 2.376, 7.659], [6.052, 9.412, 5.488], [2.725, 2.844, 1.765], [3.046, 9.102, 0.25], [6.85, 6.672, 1.349], [4.489, 5.183, 2.914], [1.688, 10.761, 9.064], [10.107, 3.917, 6.844]]}}, "structure_relaxed_by_dft": {"cubic_cell_side_angstrom": 10.898, "positions_angstrom": {"B": [[8.072, 0.093, 5.938], [10.114, 10.52, 3.257], [2.503, 7.231, 3.528], [5.646, 5.795, 7.4], [4.88, 7.975, 7.308], [10.195, 8.277, 8.968], [0.029, 6.417, 3.655]], "N": [[2.01, 9.363, 8.142], [10.156, 1.069, 3.494], [3.8, 8.152, 9.942], [5.647, 2.685, 5.927], [8.107, 5.54, 1.124], [10.287, 8.285, 10.259], [9.713, 3.712, 1.286], [0.617, 10.126, 3.011], [7.594, 0.987, 4.85], [0.152, 10.837, 8.226], [0.259, 2.67, 7.33], [9.415, 0.628, 6.24], [4.224, 3.728, 2.035], [1.002, 7.28, 3.816], [4.654, 2.816, 8.964], [5.691, 6.972, 8.199], [2.315, 1.711, 2.896], [5.299, 1.406, 0.663], [9.92, 5.566, 3.354]], "O": [[9.568, 3.152, 5.239], [7.75, 3.372, 10.318], [0.285, 1.379, 1.128], [10.321, 8.331, 7.654], [5.222, 10.835, 5.339], [6.612, 9.026, 4.026], [6.266, 10.127, 10.172], [4.119, 0.294, 9.498], [7.451, 9.86, 6.335], [10.004, 5.292, 5.944], [4.264, 5.442, 9.963], [3.46, 7.399, 7.354], [2.871, 8.54, 3.816], [4.602, 4.866, 7.445], [5.025, 9.356, 7.814], [7.074, 3.252, 7.883], [2.952, 2.368, 0.162], [6.159, 7.109, 10.876], [0.814, 9.383, 5.623], [3.165, 6.151, 3.096], [1.881, 8.098, 0.9], [0.313, 3.088, 10.001], [5.32, 8.074, 5.948], [5.685, 6.07, 2.27], [7.572, 4.447, 4.459], [7.663, 7.91, 1.985], [0.057, 6.246, 0.912], [1.525, 6.94, 9.43], [2.031, 10.294, 10.605], [4.953, 4.793, 4.401], [1.412, 3.825, 1.445], [9.27, 4.292, 8.17], [6.84, 10.41, 1.817], [4.287, 9.742, 1.128], [6.961, 3.184, 1.897], [2.081, 1.444, 8.837], [2.307, 4.104, 8.576], [9.031, 1.7, 8.741], [9.047, 9.692, 3.227], [6.114, 0.823, 7.956], [6.546, 5.464, 6.423], [5.455, 1.723, 3.375]], "Si": [[5.48, 2.505, 1.976], [0.581, 9.482, 7.232], [3.905, 4.348, 8.813], [8.316, 3.141, 8.856], [0.716, 7.41, 10.825], [5.907, 1.334, 4.854], [5.437, 10.494, 8.81], [10.135, 1.192, 7.651], [1.298, 2.856, 8.733], [9.749, 5.409, 1.556], [2.672, 7.887, 8.66], [6.127, 4.295, 5.363], [5.01, 6.932, 9.768], [4.208, 1.758, 10.252], [9.131, 4.715, 4.647], [0.882, 0.965, 2.646], [0.223, 2.949, 0.722], [5.658, 10.609, 0.732], [7.532, 9.306, 2.768], [9.213, 1.531, 4.781], [8.043, 3.836, 0.918], [1.298, 9.038, 4.099], [5.736, 2.38, 7.661], [6.059, 9.419, 5.492], [2.723, 2.863, 1.764], [3.053, 9.101, 0.261], [6.865, 6.673, 1.345], [4.495, 5.191, 2.909], [1.682, 10.766, 9.085], [10.134, 3.926, 6.857]]}}, "notes_on_the_results": {"known_limit": "Over the 6 cells of amorphous Si₈₁B₁₉ oxynitride with 31% N, 9 of the 42 B atoms have only two neighbours. The learned potential's fast quench often leaves such atoms, so boron's coordination here, and the properties that depend on it, needn't be a real glass's."}, "run_times": ["melt and quench on the learned potential PET-MAD-S 1.6 (with VASP's single points, to correct its pressure), 6 runs (98 to 101 atoms): 2,831 to 6,245 s each on 4 vCPUs (AMD EPYC, Intel Xeon).", "r²SCAN+rVV10 relaxation in VASP, 6 runs (98 to 101 atoms): 183 to 441 s each on 16 vCPUs (AMD EPYC, Intel Xeon).", "r²SCAN response to a field in VASP, 4 runs (98 atoms): 1,190 to 1,614 s each on 16 vCPUs (AMD EPYC).", "r²SCAN+rVV10 force constants in VASP, 4 runs (98 atoms): 482 to 572 s each on 16 vCPUs (AMD EPYC, Intel Xeon).", "r²SCAN+rVV10 elastic constants in VASP, 6 runs (98 to 101 atoms): 541 to 1,002 s each on 16 vCPUs (AMD EPYC, Intel Xeon).", "HSE06 levels in VASP, 4 runs (98 atoms): 89 to 134 s each on 16 vCPUs (AMD EPYC, Intel Xeon).", "r²SCAN optical spectrum in VASP, 4 runs (98 atoms): 289 to 363 s each on 16 vCPUs (Intel Xeon).", "r²SCAN response to a field in VASP (again, by damped steps, as the Born charges had missed their sum rule) (98 atoms): 1,971 s on 16 vCPUs (Intel Xeon)."]}